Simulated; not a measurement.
{"formula": "C7H3N2O6Rb", "space_group": "C2/c", "property": "electric field gradients and quadrupole couplings", "method": {"name": "r²SCAN+rVV10", "program": "dft", "known_error": "In our tests on 74 crystals, 83 quadrupole couplings of various elements lay typically 10% from the measured ones, and within 25% four times in five, though small ones can be far off."}, "notes": ["The gradients are for atoms at rest. Vzz is the tensor's principal value of largest size. A coupling is the size of eQVzz/h, for the isotope's tabulated quadrupole moment Q (Stone, IAEA, INDC(NDS)-0833, 2021). A site's number counts its element's sites in the structure's order.", "Our tests had no ²H, and no ¹⁴N in a molecule. Where water or a CH₃, NH₃ or NH₄ group turns, a measured coupling is an average, and can be far smaller.", "The remaining notes are on the crystal's structure and ground state.", "The gap in r²SCAN+rVV10 is typically 20 to 30% too narrow, by our tests."], "caution": "The crystal's structure or ground state is in some doubt; see the notes after the results.", "structure": {"cell": {"a": 10.058, "b": 18.461, "c": 7.391, "beta": 138.51}, "sites": [["Rb", "4e", 0, 0.0451, 0.25], ["C", "4e", 0, 0.6342, 0.25], ["C", "4e", 0, 0.7868, 0.25], ["C", "4e", 0, 0.869, 0.25], ["C", "8f", 0.0523, 0.251, 0.9592], ["C", "8f", 0.0542, 0.3262, 0.9568], ["O", "8f", 0.0128, 0.1006, 0.9145], ["O", "8f", 0.096, 0.4315, 0.1625], ["O", "8f", 0.2051, 0.3314, 0.3909], ["N", "8f", 0.1222, 0.366, 0.1857], ["H", "4e", 0, 0.5757, 0.25], ["H", "8f", 0.092, 0.222, 0.1218]], "relaxed_in": "r²SCAN+rVV10", "starting_structure": "a measured one from the Crystallography Open Database"}, "values": {"sites": {"Rb": {"Vzz_1e21_V_per_m2": 5.61, "asymmetry": 0.09, "isotope": "87Rb", "quadrupole_coupling_size_MHz": 18.1, "highest_NQR_line_MHz": 9.06}, "C1": {"Vzz_1e21_V_per_m2": 3.63, "asymmetry": 0.27}, "C2": {"Vzz_1e21_V_per_m2": 2.89, "asymmetry": 0.02}, "C3": {"Vzz_1e21_V_per_m2": 3.42, "asymmetry": 0.03}, "C4": {"Vzz_1e21_V_per_m2": 4.01, "asymmetry": 0.27}, "C5": {"Vzz_1e21_V_per_m2": -2.9, "asymmetry": 0.67}, "O1": {"Vzz_1e21_V_per_m2": -13.4, "asymmetry": 0.41, "isotope": "17O", "quadrupole_coupling_size_MHz": 8.32, "highest_NQR_line_MHz": 2.42}, "O2": {"Vzz_1e21_V_per_m2": -22.3, "asymmetry": 0.62, "isotope": "17O", "quadrupole_coupling_size_MHz": 13.8, "highest_NQR_line_MHz": 3.89}, "O3": {"Vzz_1e21_V_per_m2": -22.1, "asymmetry": 0.68, "isotope": "17O", "quadrupole_coupling_size_MHz": 13.7, "highest_NQR_line_MHz": 3.81}, "N": {"Vzz_1e21_V_per_m2": -2.36, "asymmetry": 0.06, "Vzz_axis": "at 61° to its shortest bond (to O)", "isotope": "14N", "quadrupole_coupling_size_MHz": 1.17, "highest_NQR_line_MHz": 0.893}, "H1": {"Vzz_1e21_V_per_m2": 2.81, "asymmetry": 0.03, "isotope": "2H", "quadrupole_coupling_size_MHz": 0.194, "highest_NQR_line_MHz": 0.147}, "H2": {"Vzz_1e21_V_per_m2": 2.81, "asymmetry": 0.02, "isotope": "2H", "quadrupole_coupling_size_MHz": 0.194, "highest_NQR_line_MHz": 0.146}}}, "ground_state": {"method": "r²SCAN+rVV10", "program": "dft", "energy_above_hull_meV_per_atom": 508, "magnetic_order": "none"}, "notes_on_the_results": {"notes": ["Among the atoms of N, Vzz lies along 2 different directions.", "By Löwdin's projections, N's p orbital along the axis of Vzz holds 1.13 electrons, and the two across it 1.05 each on average. These counts move charge from anions to cations, so they compare only between sites with like neighbours, and to about 0.03 electron. In our tests an imbalance of under 0.2 electron followed the gradient poorly.", "The remaining notes are on the crystal's structure and ground state.", "Its volume ends 6% smaller than in the measured structure from which it began."]}, "run_times": {"this_property": ["r²SCAN+rVV10 single point with electric field gradients (38 atoms, 90 k-points): 18 s on 16 vCPUs (AMD EPYC).", "r²SCAN+rVV10 single point (38 atoms, 90 k-points): 35 s on 16 vCPUs (AMD EPYC).", "Together these used 14 vCPU-minutes."]}}